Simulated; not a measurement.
{"formula": "Ti5Nb2Rh", "space_group": "Fmm2", "property": "magnetic ground state among collinear orders", "method": {"name": "r²SCAN", "program": "dft", "known_error": "On metals with no moment on V to Ni or in an f shell in our tests, it told rightly whether a magnet has a net moment or is an antiferromagnet in 4 of 7, gave moments to 7 of 18 that have no magnetic order, and made weak magnets' moments several times too large. Its competing phases and elements may have used any of our builds. Put on one zero, their energies agreed within 0.13 meV per atom in nine of ten, but about one magnetic run in fifty ended in another state."}, "values": {"magnetic_order": "none", "kind_of_order_is_decided_in_this_method": true, "net_moment_μB_per_formula_unit": 0.0}, "structure": {"cell": {"a": 6.454, "b": 8.97, "c": 9.135}, "sites": [["Ti", "4a", 0, 0, 0], ["Ti", "8b", 0.25, 0.25, 0.0282], ["Ti", "8d", 0.2415, 0, 0.2694], ["Nb", "8c", 0, 0.238, 0.7837], ["Rh", "4a", 0, 0, 0.5238]], "relaxed_in": "r²SCAN", "starting_structure": "a calculated one from the Alexandria database"}, "ground_state": {"method": "r²SCAN", "program": "dft", "energy_above_hull_meV_per_atom": 92}, "notes_on_the_results": {"notes": ["No lower state came from starting with parallel or opposed spins."]}}